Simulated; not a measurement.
{"formula": "Ru2IrGa3", "space_group": "P4/mmm", "property": "relaxed structure and formation energy", "method": {"name": "r²SCAN", "program": "dft", "known_error": "On alloys and other crystals with few anions or none in our tests, it missed measured formation enthalpies by 0.05 eV per atom and volumes by 1.5% on average. Its competing phases and elements may have used any of our builds. Put on one zero, their energies agreed within 0.13 meV per atom in nine of ten, but about one magnetic run in fifty ended in another state."}, "notes": ["A learned potential took the relaxation's first steps, and DFT finished it. No distortion of lower symmetry was looked for, except any that an order of spins or orbitals brings, so the crystal may be unstable against one.", "The values with spin–orbit coupling rest on a further run, with no atom moved. All the others leave it out.", "The hull is built from a list of measured and predicted phases of these elements, in the same method. Most of those were relaxed by a learned potential and then loosely by DFT, which in a few left the potential's cell as it was.", "In our tests the cohesive energies of 22 transition metals missed by 0.4 eV per atom on average, and a compound carries its elements' errors in proportion.", "The states at the Fermi level are averaged over about 0.1 eV.", "A label such as Ga1 counts that element's sites, in the structure's order.", "The formation energy is relative to hcp Ru, fcc Ir and α-Ga.", "Our list of phases has no other structure of this formula, so none was compared."], "values": {"formation_energy_eV_per_atom": -0.397, "energy_above_hull_meV_per_atom": 20, "cohesive_energy_eV_per_atom": 5.1, "band_gap_eV": 0.0, "states_at_fermi_level_per_eV_per_atom": 0.58, "unenhanced_sommerfeld_coefficient_mJ_per_K2_per_mol_of_atoms": 1.38, "density_g_per_cm3": 12.32, "volume_Å3_per_atom": 13.56, "magnetic_order": "none", "formation_energy_with_spin_orbit_eV_per_atom": -0.387, "band_gap_with_spin_orbit_eV": 0.0, "states_at_fermi_level_with_spin_orbit_per_eV_per_atom": 0.6, "dimensions_of_bonding": 3, "is_polar": false, "nearest_neighbours_Å": {"Ru–Ga": 2.57, "Ir–Ga": 2.63}, "neighbours": {"Ru": "8 Ga (4 at 2.57 and 4 at 2.60 Å), 5 Ru (4 at 3.00 and 1 at 3.01 Å) and 1 Ir at 3.02 Å", "Ir": "8 Ga at 2.63 Å, 4 Ir at 3.00 Å and 2 Ru at 3.02 Å", "Ga1": "8 Ru at 2.60 Å and 6 Ga (2 at 2.96 and 4 at 3.00 Å)", "Ga2": "4 Ru at 2.57 Å, 4 Ir at 2.63 Å and 5 Ga (1 at 2.96 and 4 at 3.00 Å)"}, "lowest_mixture_of_other_formulas": [{"formula": "RuIrGa2", "space_group": "Fm-3m", "share_of_atoms": 0.667, "formation_energy_eV_per_atom": -0.46, "structure_is_from": "the Materials Project"}, {"formula": "RuGa2", "space_group": "Fddd", "share_of_atoms": 0.25, "formation_energy_eV_per_atom": -0.439, "structure_is_from": "the Materials Project"}, {"formula": "Ru", "share_of_atoms": 0.083}], "energy_above_that_mixture_meV_per_atom": 20}, "structure": {"cell": {"a": 2.998, "c": 9.051}, "sites": [["Ru", "2g", 0, 0, 0.3336], ["Ir", "1a", 0, 0, 0], ["Ga", "1d", 0.5, 0.5, 0.5], ["Ga", "2h", 0.5, 0.5, 0.1728]], "relaxed_in": "r²SCAN", "before_relaxation": {"source": "a calculated one from the Alexandria database", "space_group": "P4/mmm", "cell": {"a": 3.032, "c": 9.135}, "sites": [["Ru", "2g", 0, 0, 0.3342], ["Ir", "1a", 0, 0, 0], ["Ga", "1d", 0.5, 0.5, 0.5], ["Ga", "2h", 0.5, 0.5, 0.1718]]}}, "notes_on_the_results": {"notes": ["No lower state came from starting with parallel or opposed spins."]}, "run_times": {"relaxation_and_ground_state": ["The learned potential PET-MAD, first guess at the structure, which DFT may not use (6 atoms): 10 s on 4 vCPUs (AMD EPYC).", "r²SCAN single point, 12 runs: from 6 s (6 atoms, 400 k-points, light settings) to 27 s (12 atoms, 200 k-points, spin-polarised, light settings) on 4 vCPUs (AMD EPYC), summing to 2.7 min.", "r²SCAN relaxation (6 atoms, 432 k-points, 4 steps): 14 s on 4 vCPUs (AMD EPYC).", "r²SCAN relaxation (6 atoms, 1,152 k-points, 4 steps): 9 s on 16 vCPUs (AMD EPYC).", "r²SCAN single point with band energies (6 atoms, 486 k-points, bands at 247 k-points): 26 s on 4 vCPUs (AMD EPYC).", "r²SCAN single point with density of states (6 atoms, 288 k-points, 2,304-point k-mesh for the density of states): 14 s on 4 vCPUs (AMD EPYC).", "r²SCAN+SOC single point with density of states (6 atoms, 288 k-points, 2,304-point k-mesh for the density of states): 14 s on 16 vCPUs (AMD EPYC).", "Together these used 21 vCPU-minutes."]}}